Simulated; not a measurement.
{"material": "amorphous Si₇₇P₂₃ oxide", "family": "silicate glasses and oxynitrides", "design": {"base": "Si", "second": "P", "second_percent": 23, "third": null, "third_percent": 0, "fourth": null, "fourth_percent": 0, "nitrogen": 0}, "nominal_atomic_percent": {"O": 67.9, "P": 7.38, "Si": 24.72}, "method": "One cell of this glass, which learned potentials quenched from the melt and DFT then relaxed. One cell's values scatter about the glass's. Springs kept the hot anions from pairing. So fast a quench leaves more disorder than a real glass has, and the composition may really crystallise or unmix. VASP then calculated the cells in r²SCAN+rVV10 at one k-point, without spin. A cell counts as relaxed if no force is over 0.15 eV/Å. A learned potential proposes how the ions follow a strain or a field, and directions in which it slides are pinned. That can leave one cell's modulus a fifth too high. The moduli are Voigt's averages, an upper bound. Neighbours are counted within 1.32 times the cation's usual distance to its three nearest anions, and their means are over the cations. The mean bond length averages each kind of bond's median. The formation energy is from the elements' crystals and molecules, whose runs had their own cutoff and k-meshes, with no correction. The electrons' responses are plain r²SCAN's. The spectrum is of independent electrons on a finer mesh, with the empty bands raised by HSE06's shift. Tauc's line is fitted where α is 30,000 to 200,000 per cm, and no gap is given where it ends well below the cells' lowest transitions. The index is at 633 nm, from ε∞ in a finite field, with that spectrum's dispersion.", "check_against_measurements": {"summary": "Against measurements on dense films and bulk glasses of oxides and oxynitrides, this method's mean error, and its root-mean-square error in a change, were: density 1% low and 5% (45 cases); Young's modulus 18% low and 21% (29 cases); index 1% high and 3% (34 cases); dielectric constant κ 3% low and 37% (76 cases); Tauc gap 13% low and 23% (31 cases, and 1 with no value). Over amorphous materials of all sorts, they were 1% high and 2% for 50 bond lengths, and 1% high and 13% for 53 coordination numbers. No formation energy or thermal conductivity was compared.", "properties": {"density": {"bar": "met", "least_change_taken_as_resolved": "12%"}, "Young's modulus": {"bar": "missed, with an error in a change of 21% (23% among films), against a bar of 11% and 64% for predicting no change", "least_change_taken_as_resolved": "26%"}, "refractive index": {"bar": "missed, with an error in a change of 4.1% among films, against a bar of 3.5% and 19% for predicting no change", "least_change_taken_as_resolved": "7%"}, "dielectric constant κ": {"bar": "missed, with an error in a change of 37% (45% among films), against a bar of 15% and 90% for predicting no change", "least_change_taken_as_resolved": "57%"}, "Tauc gap": {"bar": "missed, with an error in a change of 23%, against a bar of 9% and 39% for predicting no change", "least_change_taken_as_resolved": "26%"}, "mean bond length": {"bar": "missed, with an error in a change of 2.7% among films, against a bar of 2% and 22% for predicting no change", "least_change_taken_as_resolved": "4%"}, "mean coordination number": {"bar": "missed, with an error in a change of 13% (15% among films), against a bar of 10% and 69% for predicting no change", "least_change_taken_as_resolved": "17%"}}}, "atoms_in_the_cell": {"O": 65, "P": 6, "Si": 25}, "density_g_per_cm3": 2.305, "youngs_modulus_gpa": 56.278, "mean_coordination": 4.032, "mean_bond_length_angstrom": 1.605, "formation_energy_ev_per_atom": -2.803, "static_dielectric_constant": 4.007, "refractive_index": 1.479, "tauc_gap_ev": 7.79, "bulk_modulus_gpa": 24.972, "shear_modulus_gpa": 25.026, "electronic_dielectric_constant": 2.163, "hse06_gap_between_levels_at_gamma_ev": 6.095, "failures": [], "structure_from_the_learned_potential": {"cubic_cell_side_angstrom": 11.258, "positions_angstrom": {"O": [[5.966, 4.988, 8.157], [5.775, 9.536, 8.072], [7.595, 6.592, 1.287], [1.579, 1.452, 5.767], [6.884, 9.333, 5.681], [8.644, 2.827, 5.139], [4.173, 9.096, 6.015], [10.743, 0.428, 0.049], [9.377, 4.917, 0.253], [4.507, 10.45, 10.207], [3.919, 1.063, 4.546], [10.107, 4.335, 6.692], [7.457, 4.148, 9.996], [3.645, 0.741, 0.889], [11.23, 7.508, 4.954], [6.349, 4.781, 2.512], [5.316, 2.805, 5.777], [10.384, 7.119, 0.979], [6.455, 7.069, 3.527], [0.069, 11.205, 7.202], [6.502, 0.528, 5.101], [4.374, 5.214, 6.105], [3.48, 9.322, 1.126], [1.646, 1.54, 8.31], [1.781, 5.965, 5.992], [1.567, 7.548, 1.82], [2.496, 10.83, 6.965], [9.39, 0.363, 9.047], [9.835, 9.36, 10.783], [3.289, 8.965, 8.481], [10.463, 10.047, 2.104], [11.017, 6.75, 7.319], [7.371, 9.356, 10.477], [8.003, 9.493, 1.743], [8.528, 5.806, 8.081], [3.513, 5.423, 10.919], [7.728, 3.039, 1.196], [5.205, 2.916, 0.835], [1.774, 3.879, 9.7], [2.631, 3.215, 0.818], [8.649, 7.231, 10.339], [2.913, 3.308, 4.903], [7.95, 3.34, 7.528], [9.116, 6.381, 5.516], [3.694, 6.256, 8.444], [3.728, 2.178, 9.944], [8.637, 10.542, 4.042], [5.838, 10.617, 1.111], [8.631, 5.643, 3.273], [9.431, 2.521, 10.527], [10.004, 2.022, 7.14], [8.882, 8.887, 8.452], [5.765, 7.235, 6.905], [1.083, 9.657, 0.267], [1.773, 1.65, 3.265], [8.654, 11.101, 6.552], [2.386, 7.634, 10.569], [9.349, 8.071, 3.455], [1.522, 8.431, 6.6], [4.924, 7.787, 10.076], [1.007, 5.246, 0.732], [3.363, 3.254, 7.537], [5.975, 2.266, 3.209], [11.077, 5.911, 3.131], [8.091, 0.401, 0.12]], "P": [[9.123, 3.14, 6.479], [2.553, 1.851, 4.462], [7.236, 6.094, 2.778], [8.709, 8.721, 9.888], [1.432, 0.646, 7.074], [0.826, 7.059, 6.137]], "Si": [[3.635, 6.76, 9.996], [0.402, 6.402, 1.724], [4.719, 9.19, 9.244], [2.181, 4.496, 11.198], [3.828, 2.246, 0.336], [3.987, 3.68, 6.105], [9.001, 6.463, 0.477], [4.325, 10.577, 0.556], [5.695, 8.806, 6.603], [9.884, 6.666, 4.066], [7.679, 10.695, 5.323], [2.146, 8.513, 0.659], [6.32, 3.252, 1.965], [9.748, 0.467, 7.503], [9.665, 5.916, 6.931], [7.313, 10.308, 0.569], [2.655, 2.78, 8.893], [5.512, 1.679, 4.633], [9.4, 0.924, 10.567], [4.926, 5.972, 7.412], [2.871, 9.213, 6.961], [10.859, 10.154, 0.548], [7.488, 4.614, 8.457], [8.47, 3.644, 11.155], [9.134, 9.523, 2.889]]}}, "structure_relaxed_by_dft": {"cubic_cell_side_angstrom": 11.158, "positions_angstrom": {"O": [[5.75, 4.815, 8.105], [5.807, 9.397, 7.959], [7.525, 6.538, 1.24], [1.509, 1.431, 5.697], [6.791, 9.191, 5.511], [8.271, 2.85, 5.101], [4.118, 8.82, 6.019], [10.776, 0.516, 11.08], [9.335, 4.926, 0.214], [4.707, 10.395, 10.182], [3.784, 1.056, 4.422], [9.828, 4.307, 6.58], [7.291, 4.132, 10.002], [3.726, 0.76, 0.926], [0.096, 7.244, 5.062], [6.304, 4.795, 2.542], [5.148, 2.779, 5.711], [10.317, 7.127, 1.012], [6.408, 7.131, 3.456], [11.156, 11.058, 7.091], [6.328, 0.49, 5.027], [4.267, 5.203, 5.974], [3.569, 9.238, 1.151], [1.652, 1.384, 8.219], [1.657, 5.597, 6.275], [1.598, 7.521, 1.851], [2.374, 10.602, 6.726], [9.24, 0.408, 8.924], [9.866, 9.339, 10.618], [3.303, 9.082, 8.513], [10.434, 10.107, 2.044], [10.807, 6.601, 7.425], [7.396, 9.346, 10.319], [8.084, 9.265, 1.646], [8.265, 5.733, 8.034], [3.49, 5.326, 10.711], [7.724, 3.057, 1.261], [5.213, 2.975, 0.769], [1.668, 3.765, 9.617], [2.63, 3.189, 0.82], [8.65, 7.227, 10.212], [2.776, 3.293, 4.773], [7.809, 3.212, 7.572], [8.973, 6.466, 5.515], [3.644, 6.345, 8.29], [3.695, 2.143, 9.828], [8.495, 10.519, 3.899], [5.925, 10.522, 1.221], [8.573, 5.708, 3.261], [9.344, 2.565, 10.384], [9.839, 1.977, 6.915], [8.909, 8.833, 8.304], [5.852, 7.065, 6.831], [1.193, 9.644, 0.275], [1.605, 1.617, 3.183], [8.483, 10.958, 6.449], [2.415, 7.586, 10.503], [9.514, 8.122, 3.526], [1.56, 8.101, 6.799], [4.953, 7.711, 9.993], [1.019, 5.238, 0.717], [3.213, 3.235, 7.43], [5.863, 2.269, 3.155], [11.004, 5.846, 3.129], [8.146, 0.414, 0.196]], "P": [[8.873, 3.095, 6.403], [2.416, 1.833, 4.353], [7.175, 6.116, 2.75], [8.732, 8.702, 9.742], [1.377, 0.557, 6.95], [0.808, 6.78, 6.325]], "Si": [[3.638, 6.718, 9.882], [0.432, 6.373, 1.736], [4.793, 9.144, 9.188], [2.146, 4.436, 11.068], [3.843, 2.25, 0.315], [3.819, 3.677, 5.999], [8.954, 6.466, 0.461], [4.428, 10.502, 0.62], [5.689, 8.63, 6.512], [9.856, 6.641, 4.102], [7.537, 10.585, 5.192], [2.21, 8.47, 0.693], [6.277, 3.275, 1.958], [9.589, 0.439, 7.372], [9.425, 5.88, 6.92], [7.361, 10.205, 0.579], [2.576, 2.697, 8.792], [5.372, 1.67, 4.562], [9.368, 0.973, 10.434], [4.86, 5.897, 7.298], [2.844, 9.033, 6.985], [10.868, 10.162, 0.492], [7.283, 4.504, 8.44], [8.402, 3.656, 11.084], [9.152, 9.486, 2.837]]}}, "run_times": ["melt and quench on the learned potential PET-MAD-S 1.6, 3 runs (103 atoms): 3,433 to 6,116 s each on 4 vCPUs (AMD EPYC, Intel Xeon).", "r²SCAN+rVV10 relaxation in VASP, 6 runs (96 to 103 atoms): 302 to 518 s each on 16 vCPUs (AMD EPYC, Intel Xeon).", "r²SCAN response to a field in VASP, 4 runs (96 to 103 atoms): 743 to 1,644 s each on 16 vCPUs (AMD EPYC).", "r²SCAN response to a field in VASP (again, by damped steps, as the Born charges had missed their sum rule), 2 runs (103 atoms): 1,352 to 1,549 s each on 16 vCPUs (AMD EPYC).", "r²SCAN+rVV10 force constants in VASP, 4 runs (96 to 103 atoms): 463 to 589 s each on 16 vCPUs (AMD EPYC, Intel Xeon).", "r²SCAN+rVV10 elastic constants in VASP, 6 runs (96 to 103 atoms): 597 to 911 s each on 16 vCPUs (AMD EPYC).", "HSE06 levels in VASP, 4 runs (96 to 103 atoms): 113 to 162 s each on 16 vCPUs (AMD EPYC).", "r²SCAN optical spectrum in VASP, 4 runs (96 to 103 atoms): 437 to 812 s each on 16 vCPUs (AMD EPYC, Intel Xeon).", "melt and quench on the learned potential PET-MAD-S 1.6 (with VASP's single points, to correct its pressure), 3 runs (96 to 103 atoms): 4,314 to 6,406 s each on 4 vCPUs (AMD EPYC)."]}